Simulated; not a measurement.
{"formula": "Li2CeAs2", "space_group": "P-3m1", "property": "relaxed structure and formation energy", "method": {"name": "r²SCAN", "program": "dft", "known_error": "On compounds other than oxides and halides in our tests, it missed measured formation enthalpies by 0.06 eV per atom and volumes by 1.6% on average."}, "notes": ["A learned potential took the relaxation's first steps, and DFT finished it. No distortion of lower symmetry was looked for, except any that an order of spins or orbitals brings, so the crystal may be unstable against one.", "The hull is built from a list of measured and predicted phases of these elements, in the same method. Most of those were relaxed by a learned potential and then loosely by DFT, which in a few left the potential's cell as it was.", "The formation energy is relative to bcc Li, fcc Ce and black As (not its usual form).", "Our list of phases has no other structure of this formula, so none was compared.", "The relaxed crystal is itself among the listed phases, one from the Materials Project.", "r²SCAN leaves the 4f electron of trivalent Ce at the Fermi level, which can make an insulator a metal. A partly filled 4f shell has several states in r²SCAN, and a calculation can end in one that is up to 0.1 eV per atom above the lowest."], "caution": "Some of these results are doubtful; see the notes after them.", "structure": {"cell": {"a": 4.263, "c": 6.844}, "sites": [["Li", "2d", "1/3", "2/3", 0.3775], ["Ce", "1a", 0, 0, 0], ["As", "2d", "1/3", "2/3", 0.768]], "relaxed_in": "r²SCAN", "before_relaxation": {"source": "a calculated one from the Materials Project", "space_group": "P-3m1", "cell": {"a": 4.263, "c": 6.83}, "sites": [["Li", "2d", "1/3", "2/3", 0.3765], ["Ce", "1a", 0, 0, 0], ["As", "2d", "1/3", "2/3", 0.7676]]}}, "values": {"formation_energy_eV_per_atom": -1.145, "energy_above_hull_meV_per_atom": 12, "cohesive_energy_eV_per_atom": 3.72, "band_gap_eV": 0.77, "gap_is_direct": false, "least_direct_gap_eV": 0.8, "density_g_per_cm3": 4.68, "volume_Å3_per_atom": 21.54, "magnetic_order": "none", "dimensions_of_bonding": 3, "is_polar": false, "nearest_neighbours_Å": {"Li–As": 2.66, "Ce–As": 2.93}, "neighbours": {"Li": "4 As (3 at 2.66 and 1 at 2.67 Å) [LiAs₄ tetrahedron]", "Ce": "6 As at 2.93 Å [CeAs₆ octahedron, angles 87 to 93°]", "As": "4 Li (3 at 2.66 and 1 at 2.67 Å) and 3 Ce at 2.93 Å"}, "shortest_distances_of_other_pairs_Å": {"Li–Li": 2.98, "Li–Ce": 3.57}, "lowest_mixture_of_other_formulas": [{"formula": "Li3CeAs2", "space_group": "P-3m1", "share_of_atoms": 0.76, "formation_energy_eV_per_atom": -1.152, "structure_is_by_analogy": true}, {"formula": "CeAs", "space_group": "Fm-3m", "share_of_atoms": 0.147, "formation_energy_eV_per_atom": -1.752, "structure_is_from": "the Materials Project"}, {"formula": "Li3As11", "space_group": "Cm", "share_of_atoms": 0.093, "formation_energy_eV_per_atom": -0.263, "structure_is_by_analogy": true}], "energy_above_that_mixture_meV_per_atom": 12}, "notes_on_the_results": {"notes": ["Through its 4 As, Li shares edges with 3 Li and 3 Ce, and corners with 6 Li (Li–As–Li 107°) and 6 Ce. Through its 6 As, Ce shares edges with 6 Li and 6 Ce, and corners with 12 Li.", "No moments survive from a start with parallel spins.", "The band gap is indirect, from Γ to A. The least direct gap lies at Γ.", "At its size, the gap in r²SCAN is typically 20 to 40% too narrow, by our tests, and can be under half the real one.", "Its Ce comes out tetravalent, with no moment, which is doubtful in a compound without N, O, F or Cl: in our tests Ce was trivalent in all 30 such compounds that had a gap and a measured structure, though most of their formulas ask for that. So the real crystal, if it exists, may have moments on Ce, and then a narrower gap or none, whatever the method's usual error."]}, "run_times": {"relaxation_and_ground_state": ["r²SCAN single point, 3 runs (5 atoms): from 7 s (576 k-points) to 19 s (108 k-points, spin-polarised) on 4 vCPUs, summing to 37 s.", "r²SCAN relaxation (5 atoms, 240 k-points, 4 steps): 41 s on 4 vCPUs (Intel Xeon Platinum 8488C).", "r²SCAN single point with band energies, 2 runs (5 atoms, 243 k-points): 11 s (bands at 29 k-points) and 17 s (bands at 173 k-points) on 4 vCPUs (Intel Xeon).", "Together these used 7.1 vCPU-minutes."]}}